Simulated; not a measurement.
{"formula": "CsCrH4", "space_group": "C2/m", "property": "band gap", "method": {"name": "HSE06, without phonons or spin–orbit coupling", "program": "dft", "known_error": "In our tests on 44 magnetic insulators of 3d metals, HSE06 missed the measured gap, mostly an edge of absorption, by 0.7 eV on average, and was usually too wide."}, "notes": ["HSE06 can open a false gap in a magnetic chalcogenide, pnictide or intermetallic compound of V, Cr, Fe, Co or Ni that is really a metal, or make a real gap far too wide: in one of our tests three times the measured one.", "Excitations within a partly filled d shell can absorb light far below this gap.", "Coordinates of k are in the reciprocal axes of the conventional cell.", "The remaining notes are on the crystal's structure and ground state.", "r²SCAN can choose the wrong magnetic order, or give one to a crystal that really has none."], "values": {"band_gap_eV": 2.63, "gap_type": "indirect", "valence_top_at": "zone-boundary point k = (0, 0, 0.5)", "conduction_bottom_at": "Γ", "least_direct_gap_eV": 2.83, "least_direct_gap_at": "zone-boundary point k = (0.5, 0.5, −0.5)"}, "structure": {"cell": {"a": 12.503, "b": 6.419, "c": 4.801, "beta": 104.6}, "sites": [["Cs", "4i", 0.1807, 0, 0.1477], ["Cr", "4i", 0.4651, 0, 0.7116], ["H", "4g", 0, 0.3191, 0], ["H", "4i", 0.3353, 0, 0.7388], ["H", "8j", 0.0854, 0.3365, 0.5694]], "relaxed_in": "r²SCAN", "starting_structure": "a calculated one from the Alexandria database"}, "ground_state": {"method": "r²SCAN", "program": "dft", "energy_above_hull_meV_per_atom": 32, "band_gap_eV": 1.5, "magnetic_order": "antiferromagnetic"}, "run_times": {"this_property": ["HSE06 single point with band energies (12 atoms, 48 k-points, bands at 3 k-points, spin-polarised): 34 s on 16 vCPUs (Intel Xeon)."]}}